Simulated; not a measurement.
{"molecule": "Zr(OMe)4(NCMe)", "what": "How (acetonitrile)tetramethoxozirconium ionises, takes up an electron and breaks into ions, in the gas", "formula": "C6H15NO4Zr", "ligands": {"OMe": "methoxo", "NCMe": "acetonitrile"}, "about": "Each species is calculated as one molecule in vacuum, in its lowest form found. Molecules are chosen to fill series, and some have never been made.", "series": ["The ions of Zr(NCMe)X4, in the gas", "The ions of Zr(OMe)4L (L neutral), in the gas", "Ions by the loss of X from Zr(NCMe)X4, in the gas", "Ions by the loss of OMe from Zr(OMe)4L (L neutral), in the gas", "Ions by the loss of NCMe from Zr(NCMe)X4, in the gas", "Ions by the loss of L from Zr(OMe)4L (L neutral), in the gas"], "method": {"program": "PySCF 2.15.1, with density fitting. Our own code converges most of its orbitals, by direct minimisation, moves the atoms, and does some of its sums in a faster order.", "structures": "Relaxed in ωB97X-D3(BJ) and def2-TZVP (def2-SVP on C and H past 12 atoms), with core potentials beyond Kr, and with diffuse s and p functions for an anion. Differences of its forces gave the harmonic vibrations. Hirshfeld's charges and spins rest on spherical, spin-restricted Hartree–Fock atoms in their ground configurations, with fractional fillings.", "search": "A neutral's shapes, conformers and spins were searched with the learned potential OrbMol-v2, and then with DFT. Each ion was relaxed in its likely spins, first in def2-SVP, from the neutral's structure, from forms that the potential proposed and, with up to 8 atoms, from stretched and bent ones. It's the lowest form that any start reached, even if its bonds changed. Other isomers weren't searched for, and may lie lower. Anions were also given a start with an acetonitrile bound side-on. For Zr(OMe)3(NCMe) the neutral was also given a start with its acetonitrile side-on, and the ions started from an earlier search's forms too. DFT then also relaxed Zr(OMe)3(NCMe)⁻ from the potential's forms with an acetonitrile split into CH3 and CN on the metal. No neutral had such a start, so an affinity to one of those forms includes the energy of its change of bonds. Whatever its spin, such a further form is given only if, with the shared terms, it's over 0.05 eV below the first in ωB97M-V, and below it in another functional too.", "energies": "Differences of single points on those structures, with all electrons and scalar relativity (X2C), in x2c-TZVPPall with diffuse s, p and d functions (on H, x2c-TZVPall with a diffuse s). Each electronic state is the lowest found in ωB97X-D3(BJ), and the other methods start from it. Open shells are unrestricted, and so is a singlet where that was found to lower it. The main method is ωB97M-V, whose VV10 term is added after convergence, and B2GP-PLYP is a double hybrid. Each species has the spin that is lowest in ωB97M-V, unless all three other functionals put another lower. PBE0, and r²SCAN more so, tend to spread a hole or an extra electron too widely, which makes such ions too stable. An anion counts only if it holds its electron, in ωB97M-V and at its own structure, since the energy of one that doesn't depends on the basis.", "shared_terms": "Every method's value includes the same spin–orbit shift, from two-component X2C with Boettger's screening, in a split-valence basis, with 30% exact and 70% non-collinear Slater exchange, whose spin part is scaled where a transition metal's spin would otherwise change. In tests that scaling itself lowered a state by up to 0.14 eV (2% of an ionisation energy), and which states had it isn't recorded. The shift can also miss much of a degenerate level's lowering, which matters most in small radicals of heavy metals. Adiabatic values and thresholds are for 0 K, with the same unscaled zero-point energies. Vertical ones have none. An affinity is positive where the anion lies below the neutral.", "neutrals_whose_search_was_refined_in_PBE0-D3(BJ)_in_dft": ["Zr(OMe)4(NCMe)", "OCH3", "Zr(OMe)4", "MeCN"]}, "checks_against_measurements": ["On 24 measured vertical ionisation energies of transition metals' compounds (d⁰ and d¹⁰ halides and oxides, metallocenes and two carbonyls), ωB97M-V is off by a mean of 0.22 eV (2.3%), which passes the limit of 5% that was set beforehand, as do its trends. It had no case like this one, so this counts as unchecked.", "On 23 measured adiabatic ionisation energies of transition metals' compounds (small oxides, carbonyls, Cp compounds and three monofluorides), ωB97M-V is off by a mean of 0.22 eV (2.9%), which passes the limit of 5% that was set beforehand, as do its trends. It had no case like this one, so this counts as unchecked.", "On 36 measured adiabatic electron affinities of transition metals' compounds (mostly oxides and carbonyls, with only two halides), ωB97M-V is off by a mean of 0.20 eV (9.8%), which passes the limit of 12% that was set beforehand, as do its trends. It had no case like this one, so this counts as unchecked.", "On 14 measured vertical detachment energies (two thirds of them of metal halides' closed-shell anions), ωB97M-V is off by a mean of 0.13 eV (2.7%), but that is too few to judge. It gave no value for 1 more. Its mean signed error is -2.0%, and its largest is 0.22 eV. Its differences between related molecules are 17% off, and 5 of the 5 that are clearly not zero have the right sign. The other methods' mean errors are PBE0-D3(BJ) 11.1% on 14, r²SCAN-D4 15.0% on 14, B2GP-PLYP-D3(BJ) 5.4% on 14, CCSD(T) 1.2% on 14.", "On 16 measured thresholds of dissociative ionisation (of halomethanes, three hydrides and three carbonyls), ωB97M-V is off by a mean of 0.25 eV (2.1%), which passes the limit of 3% that was set beforehand, as do its trends. It had no case like this one, so this counts as unchecked.", "Vertical affinities and the other thresholds have no check of their own."], "check_of_the_search": "120 of these molecules, of up to 25 atoms, were drawn at random and calculated again from other starts, with twice the search. Of 63 main-group ones, 59 kept their ionisation energies and adiabatic affinity within 0.05 eV (about 0.5% of an ionisation energy), and in 1 a value changed by over 0.2 eV or only one search found the ion. Of 57 with a transition metal, 54 kept their ionisation energies and adiabatic affinity within 0.05 eV (about 0.5% of an ionisation energy), and in none a value changed by over 0.2 eV or only one search found the ion.", "check_in_a_second_code": "Psi4 1.11 repeated ωB97M-V's single points for 56 small molecules drawn at random, from its own first guess and with no search for the electronic state. Of 99 adiabatic ionisation energies and affinities, 88 agree within 0.02 eV (about 0.2% of an ionisation energy, or 1% of an affinity), and 9 differ by over 0.1 eV. In 8 of those Psi4's total energies are the higher, as they would be if it stopped in a higher state. The median difference is 0.3 meV. ", "ionisation": {"vertical_ionisation_energy": {"eV": {"ωB97M-V": 8.91, "PBE0-D3(BJ)": 8.39, "r²SCAN-D4": 7.94, "B2GP-PLYP-D3(BJ)": 8.97}, "agreement": "They agree on its sign, and span 1.03 eV (12% of ωB97M-V's).", "of_which_eV": {"spin–orbit": -0.01}}, "adiabatic_ionisation_energy": {"eV": {"ωB97M-V": 7.84, "PBE0-D3(BJ)": 7.68, "r²SCAN-D4": 7.57, "B2GP-PLYP-D3(BJ)": 7.86}, "agreement": "They agree on its sign, and span 0.29 eV (4% of ωB97M-V's).", "of_which_eV": {"zero-point": -0.02, "spin–orbit": 0.0}}, "the_ion's_relaxation_from_the_neutral's_structure_in_ωB97M-V_eV": -1.05, "the_orbital_that_is_emptied_in_ωB97M-V": {"percent_on": {"O 2p": 79, "H 1s": 14, "C 2p": 5}, "rms_radius_Å": 2.2, "without_that_electron_it_is_a": "doublet"}}, "attachment": {"adiabatic_electron_affinity": {"the_ion_is": "rearranged", "eV": {"ωB97M-V": 0.21, "PBE0-D3(BJ)": 0.32, "r²SCAN-D4": 0.45, "B2GP-PLYP-D3(BJ)": 0.13}, "agreement": "They agree on its sign, and span 0.32 eV (152% of ωB97M-V's).", "of_which_eV": {"zero-point": 0.07, "spin–orbit": 0.0}}, "anion's_vertical_detachment_energy": {"the_ion_is": "rearranged", "eV": {"ωB97M-V": 2.57, "PBE0-D3(BJ)": 2.59, "r²SCAN-D4": 2.46, "B2GP-PLYP-D3(BJ)": 2.39}, "agreement": "They agree on its sign, and span 0.20 eV (8% of ωB97M-V's).", "of_which_eV": {"spin–orbit": 0.0}}, "the_extra_electron's_orbital_in_the_relaxed_anion_in_ωB97M-V": {"percent_on": {"N 2p": 37, "C 2p": 27, "Zr 4d": 9, "C 2s": 9, "O 2p": 5, "H 1s": 4, "beyond the free atoms' filled and partly filled shells": 7}, "rms_radius_Å": 1.9, "without_that_electron_it_is_a": "singlet"}, "notes": ["At the neutral's structure, Zr(OMe)4(NCMe)⁻ isn't bound in these calculations, so no vertical affinity is given.", "Zr(OMe)4(NCMe)⁻ has 1 new Zr–C contact at a bonding distance (2.47 Å).", "A spectrum is unlikely to show the adiabatic value, since that form is so unlike the neutral, and a barrier may lie between them.", "With its dipole of 7.5 D in ωB97M-V, the neutral probably does hold an electron at its own structure, in a diffuse orbital, by up to a few tenths of an eV."]}, "breaking": {"a_threshold_is": "The least energy that an electron has to bring, for two parts at rest in their lowest forms. An ion can appear later than that, since no barrier or rate of breaking is calculated, and attachment happens only at the molecule's resonances, which aren't calculated either. A negative threshold means that the step gives out energy. To break a bond into neutrals or an ion pair, an electron usually has to excite the molecule first, which can take several eV more than the energy given. Only the breaks that are listed were calculated, and another, such as one within a ligand or the loss of H2 or HX, may need less.", "breaks": [{"parts": [{"species": "Zr(OMe)3(NCMe)", "name": "(acetonitrile)trimethoxozirconium", "spins": {"Zr(OMe)3(NCMe)": "doublet", "Zr(OMe)3(NCMe)⁺": "singlet", "Zr(OMe)3(NCMe)⁻": "singlet"}, "in_ωB97M-V_eV": {"adiabatic ionisation energy": 4.58, "adiabatic electron affinity, to Zr(OMe)3(NCMe)⁻ (rearranged)": 2.42}, "notes": ["Zr(OMe)3(NCMe) has 1 further Zr–C contact at a bonding distance (2.37 Å).", "Zr(OMe)3(NCMe)⁻ has 1 stretched or broken C–C bond (3.96 Å) and 1 new Zr–C contact at a bonding distance (2.28 Å).", "In ωB97M-V a singlet form of Zr(OMe)3(NCMe)⁻ with no acetonitrile split lies 0.90 eV higher at 0 K, and gives an affinity of 1.52 eV."]}, {"species": "OCH3", "name": "methoxy radical", "spins": {"OCH3": "doublet", "OCH3⁺": "singlet", "OCH3⁻": "singlet"}, "in_ωB97M-V_eV": {"adiabatic ionisation energy, to OCH3⁺ (rearranged)": 7.17, "adiabatic electron affinity": 1.46}, "notes": ["OCH3⁺ has 1 stretched or broken C–H bond (1.89 Å) and 1 new O–H contact at a bonding distance (0.98 Å).", "In the search's def2-SVP, the lowest form with the neutral's bonds is a triplet 3.5 eV higher, which may not be a minimum."]}], "thresholds": [{"bond dissociation energy at 0 K": "Zr(OMe)4(NCMe) → Zr(OMe)3(NCMe) + OCH3", "eV": {"ωB97M-V": 4.16, "PBE0-D3(BJ)": 3.84, "r²SCAN-D4": 3.81, "B2GP-PLYP-D3(BJ)": 4.25}, "agreement": "They agree on its sign, and span 0.44 eV (11% of ωB97M-V's).", "of_which_eV": {"zero-point": -0.14, "spin–orbit": 0.0}}, {"dissociative ionisation": "e⁻ + Zr(OMe)4(NCMe) → Zr(OMe)3(NCMe)⁺ + OCH3 + 2 e⁻", "eV": {"ωB97M-V": 8.74, "PBE0-D3(BJ)": 8.55, "r²SCAN-D4": 8.55, "B2GP-PLYP-D3(BJ)": 8.74}, "agreement": "They agree on its sign, and span 0.19 eV (2% of ωB97M-V's).", "of_which_eV": {"zero-point": -0.08, "spin–orbit": 0.0}, "dissociation_energy_of_Zr(OMe)4(NCMe)⁺_into_these_in_ωB97M-V_eV": 0.9}, {"dissociative ionisation": "e⁻ + Zr(OMe)4(NCMe) → Zr(OMe)3(NCMe) + OCH3⁺ (rearranged) + 2 e⁻", "eV": {"ωB97M-V": 11.34, "PBE0-D3(BJ)": 11.2, "r²SCAN-D4": 11.25, "B2GP-PLYP-D3(BJ)": 11.43}, "agreement": "They agree on its sign, and span 0.23 eV (2% of ωB97M-V's).", "of_which_eV": {"zero-point": -0.03, "spin–orbit": 0.0}, "dissociation_energy_of_Zr(OMe)4(NCMe)⁺_into_these_in_ωB97M-V_eV": 3.49}, {"dissociative attachment": "e⁻ + Zr(OMe)4(NCMe) → Zr(OMe)3(NCMe)⁻ (rearranged) + OCH3", "eV": {"ωB97M-V": 1.74, "PBE0-D3(BJ)": 1.86, "r²SCAN-D4": 1.75, "B2GP-PLYP-D3(BJ)": 1.95}, "agreement": "They agree on its sign, and span 0.21 eV (12% of ωB97M-V's).", "of_which_eV": {"zero-point": -0.29, "spin–orbit": 0.0}, "dissociation_energy_of_Zr(OMe)4(NCMe)⁻_into_these_in_ωB97M-V_eV": 1.95}, {"dissociative attachment": "e⁻ + Zr(OMe)4(NCMe) → Zr(OMe)3(NCMe) + OCH3⁻", "eV": {"ωB97M-V": 2.7, "PBE0-D3(BJ)": 2.46, "r²SCAN-D4": 2.43, "B2GP-PLYP-D3(BJ)": 2.75}, "agreement": "They agree on its sign, and span 0.32 eV (12% of ωB97M-V's).", "of_which_eV": {"zero-point": -0.17, "spin–orbit": 0.0}, "dissociation_energy_of_Zr(OMe)4(NCMe)⁻_into_these_in_ωB97M-V_eV": 2.91}, {"ion pair": "e⁻ + Zr(OMe)4(NCMe) → Zr(OMe)3(NCMe)⁺ + OCH3⁻ + e⁻", "eV": {"ωB97M-V": 7.28, "PBE0-D3(BJ)": 7.17, "r²SCAN-D4": 7.17, "B2GP-PLYP-D3(BJ)": 7.24}, "agreement": "They agree on its sign, and span 0.11 eV (2% of ωB97M-V's).", "of_which_eV": {"zero-point": -0.11, "spin–orbit": 0.0}}]}, {"parts": [{"species": "Zr(OMe)4", "name": "tetramethoxozirconium", "spins": {"Zr(OMe)4": "singlet", "Zr(OMe)4⁺": "doublet", "Zr(OMe)4⁻": "doublet"}, "in_ωB97M-V_eV": {"adiabatic ionisation energy": 9.0, "adiabatic electron affinity": -0.54}}, {"species": "MeCN", "name": "acetonitrile", "spins": {"MeCN": "singlet", "MeCN⁺": "doublet"}, "in_ωB97M-V_eV": {"adiabatic ionisation energy": 11.86}, "notes": ["No form of MeCN⁻ was found that holds its electron and lies less than 1 eV above MeCN, in ωB97X-D3(BJ) and without zero-point energy."]}], "thresholds": [{"bond dissociation energy at 0 K": "Zr(OMe)4(NCMe) → Zr(OMe)4 + MeCN", "eV": {"ωB97M-V": 0.28, "PBE0-D3(BJ)": 0.26, "r²SCAN-D4": 0.31, "B2GP-PLYP-D3(BJ)": 0.29}, "agreement": "They agree on its sign, and span 0.05 eV (18% of ωB97M-V's).", "of_which_eV": {"zero-point": -0.03, "spin–orbit": 0.0}}, {"dissociative ionisation": "e⁻ + Zr(OMe)4(NCMe) → Zr(OMe)4⁺ + MeCN + 2 e⁻", "eV": {"ωB97M-V": 9.28, "PBE0-D3(BJ)": 9.09, "r²SCAN-D4": 8.97, "B2GP-PLYP-D3(BJ)": 9.33}, "agreement": "They agree on its sign, and span 0.36 eV (4% of ωB97M-V's).", "of_which_eV": {"zero-point": -0.07, "spin–orbit": 0.0}, "dissociation_energy_of_Zr(OMe)4(NCMe)⁺_into_these_in_ωB97M-V_eV": 1.44}, {"dissociative ionisation": "e⁻ + Zr(OMe)4(NCMe) → Zr(OMe)4 + MeCN⁺ + 2 e⁻", "eV": {"ωB97M-V": 12.15, "PBE0-D3(BJ)": 12.05, "r²SCAN-D4": 11.99, "B2GP-PLYP-D3(BJ)": 12.36}, "agreement": "They agree on its sign, and span 0.37 eV (3% of ωB97M-V's).", "of_which_eV": {"zero-point": -0.17, "spin–orbit": 0.0}, "dissociation_energy_of_Zr(OMe)4(NCMe)⁺_into_these_in_ωB97M-V_eV": 4.3}, {"dissociative attachment": "e⁻ + Zr(OMe)4(NCMe) → Zr(OMe)4⁻ + MeCN", "eV": {"ωB97M-V": 0.82, "PBE0-D3(BJ)": 0.76, "r²SCAN-D4": 0.66, "B2GP-PLYP-D3(BJ)": 0.92}, "agreement": "They agree on its sign, and span 0.26 eV (32% of ωB97M-V's).", "of_which_eV": {"zero-point": -0.1, "spin–orbit": 0.0}, "dissociation_energy_of_Zr(OMe)4(NCMe)⁻_into_these_in_ωB97M-V_eV": 1.03}, {"ion pair": "e⁻ + Zr(OMe)4(NCMe) → Zr(OMe)4⁻ + MeCN⁺ + e⁻", "eV": {"ωB97M-V": 12.69, "PBE0-D3(BJ)": 12.54, "r²SCAN-D4": 12.34, "B2GP-PLYP-D3(BJ)": 12.98}, "agreement": "They agree on its sign, and span 0.64 eV (5% of ωB97M-V's).", "of_which_eV": {"zero-point": -0.24, "spin–orbit": 0.0}}]}], "notes": ["In ωB97M-V the lowest dissociative ionisation here is e⁻ + Zr(OMe)4(NCMe) → Zr(OMe)3(NCMe)⁺ + OCH3 + 2 e⁻, at 8.74 eV. It's the lowest in the other methods too.", "In ωB97M-V the lowest dissociative attachment here is e⁻ + Zr(OMe)4(NCMe) → Zr(OMe)4⁻ + MeCN, at 0.82 eV. It's the lowest in the other methods too."]}, "structures": [{"species": "Zr(OMe)4(NCMe)", "spin": "singlet", "in_ωB97X-D3(BJ)": {"parts": [{"part": "Zr", "count": 1, "Hirshfeld_charge_e": 0.79}, {"part": "OMe", "count": 1, "distances_Å": {"Zr–O": 1.933}, "Hirshfeld_charge_e": -0.23}, {"part": "OMe", "count": 3, "distances_Å": {"Zr–O": 1.955}, "Hirshfeld_charge_e": -0.26}, {"part": "NCMe", "count": 1, "distances_Å": {"Zr–N": 2.53}, "Hirshfeld_charge_e": 0.22}], "angles_degrees": {"N–Zr–O": [78, 180], "O–Zr–O": [102, 116]}, "zero_point_energy_eV": 5.788, "atoms_Å": "Zr 0.000 0.000 0.000; C -0.509 2.457 -2.169; O -0.348 1.386 -1.301; H -0.983 3.315 -1.658; H 0.466 2.795 -2.568; H -1.148 2.177 -3.028; C 3.222 -0.598 0.234; O 1.949 -0.143 -0.078; H 3.725 -1.015 -0.659; H 3.193 -1.393 1.006; H 3.853 0.223 0.622; C -1.509 -2.800 -0.828; O -1.001 -1.512 -0.734; H -1.169 -3.294 -1.757; H -2.615 -2.791 -0.837; H -1.185 -3.429 0.025; C -1.068 0.901 2.975; O -0.726 0.791 1.634; H -0.561 1.764 3.445; H -0.784 -0.007 3.544; H -2.158 1.044 3.096; C 0.893 -3.678 3.473; C 0.650 -2.630 2.483; N 0.458 -1.810 1.707; H 1.970 -3.891 3.530; H 0.357 -4.593 3.183; H 0.536 -3.346 4.458"}}, {"species": "Zr(OMe)4(NCMe)⁺", "spin": "doublet", "⟨S²⟩_in_ωB97M-V": 0.75, "starts_relaxed": {"by the learned potential": 37, "by DFT": 3}, "in_ωB97X-D3(BJ)": {"parts": [{"part": "Zr", "count": 1, "Hirshfeld_charge_e": 0.83, "Hirshfeld_spin": 0.0}, {"part": "OMe", "count": 1, "distances_Å": {"Zr–O": 2.298}, "Hirshfeld_charge_e": 0.27, "Hirshfeld_spin": 0.95}, {"part": "OMe", "count": 2, "distances_Å": {"Zr–O": 1.916}, "Hirshfeld_charge_e": -0.15, "Hirshfeld_spin": 0.03}, {"part": "OMe", "count": 1, "distances_Å": {"Zr–O": 1.899}, "Hirshfeld_charge_e": -0.14, "Hirshfeld_spin": 0.0}, {"part": "NCMe", "count": 1, "distances_Å": {"Zr–N": 2.318}, "Hirshfeld_charge_e": 0.34, "Hirshfeld_spin": 0.0}], "angles_degrees": {"N–Zr–O": [93, 94, 176], "O–Zr–O": [83, 87, 90, 119, 120]}, "zero_point_energy_eV": 5.766, "atoms_Å": "Zr 0.000 0.000 0.000; C -0.169 2.920 -1.447; O -0.600 1.618 -1.518; H 0.284 3.191 -0.480; H 0.574 3.037 -2.270; H -1.000 3.593 -1.739; C 2.956 0.420 -1.452; O 1.734 0.241 -0.779; H 3.159 -0.436 -2.115; H 3.778 0.516 -0.725; H 2.923 1.338 -2.064; C -2.210 -1.965 -1.476; O -1.255 -1.185 -0.792; H -2.597 -1.406 -2.343; H -3.049 -2.210 -0.806; H -1.748 -2.899 -1.833; C -1.113 2.068 2.343; O -0.576 1.204 1.369; H -1.403 3.027 1.883; H -0.363 2.267 3.127; H -2.005 1.618 2.806; C 1.549 -3.408 3.194; C 1.099 -2.389 2.254; N 0.745 -1.589 1.515; H 2.605 -3.641 3.000; H 0.940 -4.315 3.065; H 1.436 -3.031 4.221"}}, {"species": "Zr(OMe)4(NCMe)⁻", "spin": "doublet", "⟨S²⟩_in_ωB97M-V": 0.75, "starts_relaxed": {"by the learned potential": 37, "by DFT": 4}, "in_ωB97X-D3(BJ)": {"parts": [{"part": "Zr", "count": 1, "Hirshfeld_charge_e": 0.72, "Hirshfeld_spin": 0.13}, {"part": "OMe", "count": 3, "distances_Å": {"Zr–O": 2.004}, "Hirshfeld_charge_e": -0.35, "Hirshfeld_spin": 0.02}, {"part": "OMe", "count": 1, "distances_Å": {"Zr–O": 2.032}, "Hirshfeld_charge_e": -0.34, "Hirshfeld_spin": 0.01}, {"part": "NCMe", "count": 1, "distances_Å": {"Zr–N": 2.324}, "Hirshfeld_charge_e": -0.35, "Hirshfeld_spin": 0.81}], "angles_degrees": {"N–Zr–O": [84, 85, 114, 136], "O–Zr–O": [91, 95, 97, 110, 168]}, "zero_point_energy_eV": 5.716, "atoms_Å": "Zr 0.000 0.000 0.000; C 0.971 1.785 -2.384; O 0.042 0.969 -1.754; H 0.502 2.726 -2.741; H 1.805 2.059 -1.707; H 1.411 1.285 -3.274; C 3.005 0.645 1.105; O 1.762 0.853 0.547; H 3.822 0.991 0.434; H 3.190 -0.428 1.324; H 3.125 1.195 2.065; C -2.099 -2.457 -0.388; O -1.552 -1.193 -0.429; H -2.437 -2.790 -1.394; H -2.985 -2.499 0.281; H -1.372 -3.210 -0.016; C -0.611 2.131 2.218; O -0.977 1.090 1.375; H 0.478 2.337 2.172; H -0.867 1.903 3.274; H -1.141 3.071 1.952; C 2.243 -3.023 -1.018; C 1.381 -2.032 -0.282; N 0.964 -1.932 0.858; H 3.139 -2.515 -1.408; H 1.693 -3.427 -1.882; H 2.553 -3.855 -0.358"}}], "run_times": ["ωB97X-D3(BJ) relaxations of a neutral species, with its vibrations, and its single points in four functionals and with spin–orbit coupling, and its ions at that structure, its Hartree–Fock orbitals and its dipole in small fields, in PySCF, 2 runs (22 to 27 atoms): 2,132 to 2,255 s each on 16 vCPUs (AMD EPYC, Intel Xeon).", "search over the ions' shapes, conformers and spins, with the learned potential OrbMol-v2, 5 runs (5 to 27 atoms): 21 to 248 s each on 4 vCPUs (AMD EPYC, Intel Xeon).", "ωB97X-D3(BJ) relaxations of a cation, with its vibrations, and its single points in four functionals and with spin–orbit coupling, in PySCF, 2 runs (22 to 27 atoms): 1,372 to 2,458 s each on 16 vCPUs (AMD EPYC, Intel Xeon).", "ωB97X-D3(BJ) relaxations of an anion, with its vibrations, and its single points in four functionals and with spin–orbit coupling, in PySCF, 2 runs (22 to 27 atoms): 1,841 to 4,172 s each on 16 vCPUs (AMD EPYC, Intel Xeon).", "search over shapes, conformers and spins, with the learned potential OrbMol-v2 (22 atoms): 96 s on 4 vCPUs (AMD EPYC).", "ωB97X-D3(BJ) relaxations of an anion, with its vibrations, and its single points in four functionals and with spin–orbit coupling, in PySCF, 3 runs (21 to 22 atoms): 1,213 to 2,733 s each on 8 vCPUs (AMD EPYC).", "ωB97X-D3(BJ) relaxations of a neutral species, with its vibrations, and its single points in four functionals and with spin–orbit coupling, and its ions at that structure, its Hartree–Fock orbitals and its dipole in small fields, in PySCF, 2 runs (5 to 6 atoms): 64 to 127 s each on 4 vCPUs (AMD EPYC).", "ωB97X-D3(BJ) relaxations of a cation, with its vibrations, and its single points in four functionals and with spin–orbit coupling, in PySCF, 2 runs (5 to 6 atoms): 71 to 126 s each on 4 vCPUs (AMD EPYC).", "ωB97X-D3(BJ) relaxations of an anion, with its vibrations, and its single points in four functionals and with spin–orbit coupling, in PySCF (5 atoms): 70 s on 4 vCPUs (AMD EPYC).", "ωB97X-D3(BJ) relaxations of a neutral species, with its vibrations, and its single points in four functionals and with spin–orbit coupling, and its ions at that structure, its Hartree–Fock orbitals and its dipole in small fields, in PySCF (21 atoms): 1,840 s on 8 vCPUs (AMD EPYC).", "ωB97X-D3(BJ) relaxations of a cation, with its vibrations, and its single points in four functionals and with spin–orbit coupling, in PySCF (21 atoms): 2,028 s on 8 vCPUs (AMD EPYC).", "ωB97X-D3(BJ) relaxations of an anion, in PySCF (6 atoms): 135 s on 4 vCPUs (AMD EPYC)."]}